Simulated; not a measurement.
{"step": "BHCl* → BH* + Cl*", "face": "Ru(0001)", "about": "Part of a network of reactions for the thermal atomic layer deposition of Ru on itself. The slab was cut from the crystal at rev-vdW-DF2's lattice (a = 2.711, c = 4.276 Å), and is 6.4 Å thick, with its lowest 50% of atoms held. In rev-vdW-DF2's tests of this slab with Cl, CO and an adatom, a finer k-mesh than the energies' moved an energy of adsorption by up to 0.01 eV (0.5%), a wider cell (where the site was the same) by 0.01 eV (0.6%), and more held layers by 0.07 eV (3.3%), where the percentages are of those energies' mean size.", "method": "Plane-wave PAW DFT in our DFT code. rev-vdW-DF2 made the structures and vibrations, from starts that learned potentials proposed, and r²SCAN+rVV10, optB88-vdW and RPBE are single points on those structures. optB88-vdW is close kin to rev-vdW-DF2, so their agreement shows little, and RPBE has no dispersion, so it binds large fragments too weakly. A star marks what is adsorbed. Each fragment is alone in its cell on a clean face, where a film that grows is crowded and rough. Energies are electronic, with no zero-point energy unless they say so. The slab is Ru64, with its lowest 32 atoms held, in a cell of 1.02 nm² by 22.5 Å, with a dipole correction. Its k-mesh is 2×2 shifted for structures and 3×3 shifted for energies, which are extrapolated from a Gaussian smearing of 0.2 eV. Each energy had a search for lower electronic states. rev-vdW-DF2's also tested for a magnet, and the other methods have spin only where it found one. Wavenumbers are with the slab held still, so by the reduced mass the stretch of a bond to one of its atoms is too low, by up to about half where that atom is much the lighter. Reactants and products are each at their lowest found, and apart, from runs that aren't among those timed here. Atoms count as bonded within 1.22 times the sum of their covalent radii plus 0.1 Å, and hollows of different stacking aren't told apart.", "search": "The learned potential PET-MAD began 18 scans and 40 guesses with the bonds half made, and refined the lowest, which it also tried at 24 other places. Another learned potential climbed from 32 copies of the lowest tops. DFT tried 3 of the lowest paths, and a lower one may exist. Moves between sites and conformers are taken to be faster than the step. One calculator jumped between all these structures, which is the likely cause of any warning on its trajectory's energy.", "known_errors": ["Against 15 barriers of small molecules on Ru, Rh, Ir and NiAl, derived from measurements (three are those of functionals that match molecular beams, one of them RPBE), the mean absolute error was 0.41 eV (46% of the mean size) in rev-vdW-DF2, 0.50 (55%) in r²SCAN+rVV10, 0.35 (39%) in optB88-vdW and 0.16 (18%) in RPBE. On average rev-vdW-DF2 put the 7 from the gas 0.56 eV (77%) too low, the 5 splittings on the surface 0.29 eV (31%) too low and the 3 recombinations 0.28 eV (22%) too high. In rev-vdW-DF2, 29 differences between them of over 0.2 eV (0.87 on average) were 58% off, and 86% had the right sign. So rev-vdW-DF2 missed our pass mark (0.2 eV and 25%, with differences under 50% off and 85% right in sign). RPBE met it. Trends between faces are barely tested. No measured case had a halogen, a precursor or a large ligand, or was on Mo or a silicide.", "A random 162 steps were searched again on PET-MAD alone, about three times as hard and from another seed. In rev-vdW-DF2 its top was over 0.1 eV lower (about 14% of a typical barrier) in 24, and that much higher in 11. Only 10 of the lower ones were converged saddles that lead to the products, and those were at most 0.5 eV lower.", "As a test of the program alone, VASP made r²SCAN+rVV10 single points on the same structures for 1099 steps of smaller fragments without spin. Its barriers differed from our DFT code's by a mean 0.004 eV (0.6% of their mean size), and by at most 0.03."], "outcome": "The top is a saddle that was converged on DFT's forces, with a negative curvature along its mode. DFT relaxations from its two sides gave the structures before and after it. Those could stop at 0.05 eV/Å, so either may be a shelf and no true minimum.", "top_above_the_reactants_eV": {"rev-vdW-DF2": 0.38, "r²SCAN+rVV10": 0.38, "optB88-vdW": 0.37, "RPBE": 0.45, "range": "0.08 eV, 20% of their mean size (0.01 eV without RPBE)"}, "reaction_energy_eV": {"rev-vdW-DF2": -0.51, "r²SCAN+rVV10": -0.54, "optB88-vdW": -0.54, "RPBE": -0.4, "range": "0.14 eV, 28% of their mean size (0.03 eV without RPBE)", "signs": "agree"}, "rates": {"about": "By transition-state theory, at kT/h over the highest in free energy of the top and the two sides, with no tunnelling, diffusion or count of equivalent paths. Where two fragments meet, a constant is per site, and is to be multiplied by both coverages. The adsorbate's atoms vibrate harmonically on a rigid slab, with imaginary modes and those under 50 cm⁻¹ raised to that, which understates the entropy of what is loosely bound.", "°C": [200, 300, 400], "forward": {"rev-vdW-DF2_zero_point_change_to_the_top_eV": -0.02, "rev-vdW-DF2_prefactor_over_the_top_at_300_°C_per_s": "4.2e+12", "log10_rate_constant_per_s": {"rev-vdW-DF2": [8.7, 9.4, 9.9], "r²SCAN+rVV10": [8.8, 9.5, 10.0], "optB88-vdW": [8.9, 9.6, 10.0], "RPBE": [8.0, 8.8, 9.4], "range": [0.9, 0.8, 0.6], "range_without_RPBE": [0.2, 0.2, 0.1]}}, "backward": {"rev-vdW-DF2_zero_point_change_to_the_top_eV": 0.0, "rev-vdW-DF2_prefactor_over_the_top_at_300_°C_per_s": "4.0e+12", "log10_rate_constant_per_s": {"rev-vdW-DF2": [3.1, 4.8, 5.9], "r²SCAN+rVV10": [2.9, 4.6, 5.8], "optB88-vdW": [3.0, 4.6, 5.8], "RPBE": [3.6, 5.1, 6.2], "range": [0.7, 0.5, 0.4], "range_without_RPBE": [0.2, 0.2, 0.1]}}}, "in_rev-vdW-DF2": {"apart": {"BHCl*": "B to 3 Ru; H to 1 Ru; Cl to 1 Ru", "BH*": "B to 3 Ru", "Cl*": "Cl to 3 Ru"}, "along_the_path": {"before": {"eV_against_the_top_on_the_structures_mesh": -0.39, "parting_B1–Cl3_Å": 1.83, "bonded": "B to 3 Ru; H to 1 Ru; Cl to 1 Ru"}, "top": {"eV_against_the_top_on_the_structures_mesh": 0.0, "parting_B1–Cl3_Å": 2.4, "bonded": "B to 3 Ru; H to 1 Ru; Cl to 1 Ru"}, "after": {"eV_against_the_top_on_the_structures_mesh": -0.74, "parting_B1–Cl3_Å": 3.42, "bonded": "B to 3 Ru; H to 1 Ru; Cl to 3 Ru"}}, "at_the_top": {"bonds_to_the_slab_Å": {"B1–Ru(s)": [2.04, 2.05, 2.12], "H2–Ru(s)": [1.89], "Cl3–Ru(s)": [2.38]}, "own_bonds_Å": {"B1–H2": 1.3}, "bader_charge_e": -0.39, "bader_charges_e": {"B1": 0.47, "H2": -0.42, "Cl3": -0.44}, "work_function_eV": {"clean": 5.3, "with_it": 5.38}, "d_band_centre_of_the_bonded_atoms_when_clean_eV": -1.46, "largest_move_of_a_slab_atom_Å": 0.12, "wavenumbers_cm-1": "147i 42 258 356 426 498 573 857 1932", "structure_Å": "B1 0.00 0.00 1.28; H2 -1.01 -0.55 1.88; Cl3 -0.07 2.13 2.38; Ru(s) -1.45 -0.77 0.06; Ru(s) 1.44 -0.77 0.06; Ru(s) -0.01 1.71 0.04"}}, "run_times": ["a search for a fragment's poses with the learned potential PET-MAD (67 atoms): 116 s on 16 vCPUs (AMD EPYC).", "a search for a step's saddles with the learned potential PET-MAD (67 atoms): 340 s on 16 vCPUs (AMD EPYC).", "rev-vdW-DF2 search for a saddle and its ends in our DFT code, with the learned potential PET-MAD choosing the steps, 2 runs (67 atoms): 359 to 513 s each on 16 vCPUs (AMD EPYC, Intel Xeon).", "rev-vdW-DF2 relaxation of a slab in our DFT code (64 atoms): 29 s on 16 vCPUs (AMD EPYC).", "rev-vdW-DF2 single point on a slab in our DFT code, with a search for lower electronic states, 3 runs (64 to 67 atoms): 16 to 513 s each on 16 vCPUs (AMD EPYC, Intel Xeon).", "r²SCAN+rVV10 single point on a slab in our DFT code, with a search for lower electronic states, 2 runs (64 to 67 atoms): 130 to 196 s each on 16 vCPUs (AMD EPYC, Intel Xeon).", "optB88-vdW single point on a slab in our DFT code, with a search for lower electronic states, 2 runs (64 to 67 atoms): 32 to 47 s each on 16 vCPUs (AMD EPYC).", "RPBE single point on a slab in our DFT code, with a search for lower electronic states, 2 runs (64 to 67 atoms): 24 to 45 s each on 16 vCPUs (AMD EPYC).", "searches for saddles and their ends with a learned potential, and not DFT (67 atoms): 15 s on one shared H100.", "rev-vdW-DF2 force constants of an adsorbate by finite differences in our DFT code (67 atoms): 214 s on 16 vCPUs (AMD EPYC)."]}